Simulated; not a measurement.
{"material": "amorphous Al₀.₈P₀.₂O₁.₇ on GaN", "family": "amorphous insulators on GaN and silicon carbide", "design": {"channel": "GaN", "host": "Al", "guest": "P", "share": 0.2, "nitrogen": 0}, "what": "one cell of amorphous Al₀.₈P₀.₂O₁.₇", "formula": "Al35O75P9", "method": "Quenched from the melt with the learned potential PET-MAD, which also gave the vibrations, and relaxed with its cell in r²SCAN (our DFT code). The gap with vibrations is from one snapshot, so its difference from the gap at rest is noisy. A gap is at Γ. It passes over one filled level for every 20 anions, and up to as many empty ones that are spread over fewer than ten atoms. Our DFT code is version 0.2.0, and VASP is version 6.6.1, in our patched build r10. PET-MAD gives forces in two ways, as the gradient of its energy and by a quicker direct prediction, which needn't agree with it. This cell was quenched with the gradient, and the glasses in the method's own check against measurements with the direct forces. The optical permittivity is from r²SCAN in VASP.", "check_against_measurements": {"summary": "Barriers for holes were compared with 18 photoemission values from three groups, mostly of simple oxides on GaN. A change of insulator within one group's values was 0.63 eV off, against 1.03 eV for predicting no change, but among the metal oxides alone it was hardly better than predicting no change. Barriers for electrons failed the same check (1.6 eV off, no better than no change), and oxynitrides, the interface's own dipole and the other properties are unchecked.", "properties": {"barrier for holes": {"bar": "missed, with an error in a change of 0.63 eV, where 0.5 was allowed and predicting no change gives 1.03", "least_change_taken_as_resolved": "0.65 eV"}}, "failed": {"barrier for electrons": "an error in a change of 1.63 eV, against a bar of 0.50 and 1.60 for predicting no change"}}, "known_limit": "Against 12 measured cases on GaN and SiC, ten of this method's conduction edges were within about 0.8 eV, as often high as low. MgO's was about 3 eV too low, and that of an oxide of Al and Ti 1.5 eV too high. So a change in the barrier for electrons between insulators was no better than predicting none.", "caveats": ["By our own rule, a cell is partly crystallised if its cations' strongest Bragg peak is over half a perfect crystal's. Glassy ones have 0.15 to 0.4 of it, and some lie between.", "The hybrid's gaps of these glasses can miss those of real films by about 2 eV either way. Silica's is 9.9 eV against a measured 8.9 (Afanas'ev and Stesmans, 2000), and MgO's barriers on GaN are 2.3 eV for holes and 0.1 for electrons, against a measured 1.2 and 2.8 (Supardan and colleagues, 2019)."], "quench_ps": 14.1, "partly_crystallised": false, "density_g_cm3": 2.49, "optical_permittivity_zz": 2.332, "gap_ev": {"r2scan": 4.284, "hse06": 5.356, "dielectric_dependent_pbe0": 7.916, "dielectric_dependent_pbe0_with_vibrations": 7.814}, "cations": {"Al": {"anions_around": 4.229, "median_bond_angstrom": 1.788}, "P": {"anions_around": 4.0, "median_bond_angstrom": 1.53}}, "largest_force_left_ev_angstrom": 0.044, "structure_from_learned_potential": {"lattice_angstrom": [[11.767, 0.0, 0.0], [0.0, 11.767, 0.0], [0.0, 0.0, 11.767]], "sites_fractional": [["O", 0.7922, 0.2193, 0.571], ["Al", 0.2669, 0.5023, 0.3315], ["O", 0.0543, 0.4436, 0.0356], ["O", 0.9103, 0.5849, 0.7318], ["Al", 0.6156, 0.5907, 0.0796], ["O", 0.2564, 0.0335, 0.1439], ["Al", 0.9074, 0.9395, 0.5774], ["O", 0.2174, 0.0113, 0.3844], ["O", 0.4947, 0.0016, 0.6748], ["Al", 0.4755, 0.6086, 0.3041], ["O", 0.1221, 0.7895, 0.0268], ["O", 0.6898, 0.2643, 0.2377], ["O", 0.6374, 0.4933, 0.516], ["O", 0.0156, 0.0228, 0.2279], ["O", 0.4083, 0.5001, 0.3677], ["O", 0.1927, 0.3669, 0.3752], ["O", 0.1209, 0.2499, 0.1783], ["O", 0.5207, 0.5428, 0.7275], ["Al", 0.6345, 0.2998, 0.0996], ["Al", 0.8795, 0.9683, 0.2984], ["O", 0.3542, 0.7288, 0.6787], ["O", 0.5455, 0.6542, 0.9577], ["O", 0.8687, 0.892, 0.4271], ["O", 0.431, 0.4375, 0.9604], ["O", 0.2656, 0.9537, 0.6351], ["Al", 0.4994, 0.6895, 0.6656], ["P", 0.1413, 0.5147, 0.9687], ["O", 0.9841, 0.3813, 0.7412], ["Al", 0.427, 0.4339, 0.1204], ["Al", 0.1301, 0.4144, 0.501], ["O", 0.6444, 0.9867, 0.8713], ["Al", 0.2368, 0.6478, 0.7659], ["O", 0.4826, 0.2926, 0.1242], ["Al", 0.2356, 0.2941, 0.2584], ["Al", 0.5127, 0.8644, 0.3533], ["O", 0.6571, 0.1779, 0.0212], ["O", 0.2035, 0.3367, 0.6214], ["Al", 0.3742, 0.9423, 0.1322], ["O", 0.4036, 0.3975, 0.5842], ["P", 0.7012, 0.833, 0.1691], ["O", 0.0234, 0.2959, 0.5298], ["O", 0.2159, 0.5846, 0.0481], ["O", 0.6205, 0.6116, 0.3398], ["Al", 0.1607, 0.9766, 0.2448], ["O", 0.8471, 0.4393, 0.5864], ["P", 0.516, 0.033, 0.552], ["O", 0.8836, 0.0551, 0.8892], ["Al", 0.5547, 0.9097, 0.7824], ["O", 0.6073, 0.3099, 0.6417], ["Al", 0.3838, 0.172, 0.1157], ["Al", 0.2649, 0.7542, 0.3441], ["O", 0.8027, 0.0968, 0.3191], ["O", 0.0402, 0.9884, 0.5455], ["O", 0.0002, 0.6758, 0.428], ["O", 0.8039, 0.9882, 0.6662], ["Al", 0.6089, 0.0423, 0.0104], ["Al", 0.2224, 0.7199, 0.122], ["O", 0.352, 0.6444, 0.8753], ["O", 0.9991, 0.7959, 0.85], ["O", 0.4609, 0.049, 0.0628], ["O", 0.649, 0.447, 0.0678], ["O", 0.882, 0.2164, 0.1659], ["Al", 0.0657, 0.2705, 0.6749], ["P", 0.6822, 0.206, 0.6355], ["O", 0.2937, 0.4131, 0.1884], ["O", 0.5488, 0.9287, 0.4826], ["O", 0.8573, 0.3015, 0.3588], ["P", 0.1058, 0.8412, 0.9092], ["O", 0.3425, 0.1897, 0.2681], ["O", 0.2036, 0.8349, 0.232], ["Al", 0.1173, 0.6633, 0.5163], ["Al", 0.4243, 0.7553, 0.9452], ["Al", 0.0115, 0.1524, 0.1413], ["O", 0.0431, 0.509, 0.5847], ["O", 0.4187, 0.7485, 0.3408], ["O", 0.3548, 0.3083, 0.7687], ["O", 0.0485, 0.1812, 0.9981], ["O", 0.6181, 0.1184, 0.5522], ["O", 0.2014, 0.55, 0.4638], ["Al", 0.3525, 0.0712, 0.3582], ["Al", 0.8844, 0.7456, 0.4743], ["O", 0.6977, 0.1667, 0.755], ["Al", 0.3153, 0.8652, 0.7362], ["P", 0.8055, 0.2195, 0.2714], ["O", 0.6374, 0.8377, 0.2831], ["O", 0.204, 0.4011, 0.9228], ["O", 0.6407, 0.9129, 0.086], ["P", 0.943, 0.4797, 0.6653], ["O", 0.4282, 0.9642, 0.2788], ["O", 0.6995, 0.71, 0.1253], ["O", 0.9169, 0.7911, 0.616], ["O", 0.4198, 0.0946, 0.4901], ["O", 0.3612, 0.8007, 0.0753], ["O", 0.2442, 0.635, 0.2553], ["O", 0.2104, 0.8045, 0.8337], ["O", 0.4228, 0.8782, 0.8531], ["Al", 0.0229, 0.0919, 0.8775], ["Al", 0.1744, 0.9389, 0.5218], ["Al", 0.1354, 0.3008, 0.0311], ["Al", 0.5442, 0.4391, 0.616], ["O", 0.1072, 0.9696, 0.9144], ["O", 0.2903, 0.2369, 0.0146], ["O", 0.1974, 0.7921, 0.4692], ["O", 0.822, 0.8764, 0.1927], ["O", 0.5472, 0.6801, 0.5241], ["O", 0.0793, 0.1606, 0.7622], ["O", 0.2811, 0.5046, 0.7219], ["Al", 0.8779, 0.3173, 0.5033], ["Al", 0.4704, 0.5531, 0.8716], ["O", 0.7594, 0.6673, 0.4865], ["O", 0.4847, 0.57, 0.1586], ["Al", 0.7736, 0.0415, 0.7988], ["P", 0.3127, 0.39, 0.6749], ["Al", 0.3365, 0.3341, 0.9124], ["Al", 0.9852, 0.7163, 0.7243], ["O", 0.1232, 0.6911, 0.6671], ["P", 0.6452, 0.6133, 0.4671], ["O", 0.5895, 0.7798, 0.7329], ["O", 0.1173, 0.5844, 0.8632]]}, "structure_after_r2scan": {"lattice_angstrom": [[11.842, -0.021, 0.169], [-0.021, 11.626, 0.037], [0.169, 0.037, 11.739]], "sites_fractional": [["O", 0.794, 0.2148, 0.5777], ["Al", 0.2671, 0.5041, 0.3304], ["O", 0.0548, 0.4414, 0.0353], ["O", 0.9099, 0.5824, 0.7405], ["Al", 0.6162, 0.5917, 0.0746], ["O", 0.2601, 0.0392, 0.145], ["Al", 0.9067, 0.9367, 0.581], ["O", 0.2158, 0.0179, 0.3874], ["O", 0.4921, 0.0062, 0.6769], ["Al", 0.4777, 0.6065, 0.3013], ["O", 0.1202, 0.7896, 0.0297], ["O", 0.6875, 0.2638, 0.2383], ["O", 0.6393, 0.4904, 0.5096], ["O", 0.0162, 0.0243, 0.2313], ["O", 0.4065, 0.4995, 0.3664], ["O", 0.1865, 0.3708, 0.3715], ["O", 0.1225, 0.2498, 0.1782], ["O", 0.5194, 0.5438, 0.7207], ["Al", 0.6339, 0.2965, 0.0987], ["Al", 0.8789, 0.9678, 0.3004], ["O", 0.355, 0.7324, 0.6753], ["O", 0.5455, 0.6552, 0.9534], ["O", 0.8721, 0.8926, 0.4307], ["O", 0.4345, 0.4348, 0.9552], ["O", 0.2672, 0.9574, 0.6341], ["Al", 0.4993, 0.6921, 0.6591], ["P", 0.1431, 0.5147, 0.9696], ["O", 0.9849, 0.378, 0.7435], ["Al", 0.4316, 0.4314, 0.1164], ["Al", 0.1286, 0.4168, 0.5012], ["O", 0.643, 0.9805, 0.8739], ["Al", 0.2384, 0.649, 0.7641], ["O", 0.4821, 0.2871, 0.1199], ["Al", 0.235, 0.2963, 0.2568], ["Al", 0.5116, 0.8649, 0.3546], ["O", 0.6626, 0.1742, 0.0219], ["O", 0.2027, 0.3366, 0.6179], ["Al", 0.371, 0.9384, 0.1367], ["O", 0.4048, 0.3942, 0.5799], ["P", 0.7044, 0.8321, 0.1714], ["O", 0.0217, 0.2953, 0.5303], ["O", 0.2142, 0.5855, 0.049], ["O", 0.622, 0.607, 0.3325], ["Al", 0.162, 0.9833, 0.2483], ["O", 0.8447, 0.4372, 0.5957], ["P", 0.5136, 0.0365, 0.5524], ["O", 0.8808, 0.0578, 0.8879], ["Al", 0.5542, 0.9112, 0.7807], ["O", 0.609, 0.3107, 0.644], ["Al", 0.3796, 0.1663, 0.1145], ["Al", 0.2674, 0.7567, 0.3431], ["O", 0.7999, 0.096, 0.3197], ["O", 0.0404, 0.9865, 0.5549], ["O", 0.0065, 0.679, 0.4265], ["O", 0.8011, 0.9842, 0.6693], ["Al", 0.6089, 0.0398, 0.0124], ["Al", 0.2207, 0.7208, 0.1226], ["O", 0.3537, 0.6427, 0.8717], ["O", 0.9996, 0.7938, 0.8537], ["O", 0.4614, 0.0434, 0.0636], ["O", 0.6463, 0.4454, 0.0658], ["O", 0.8844, 0.2236, 0.1716], ["Al", 0.0662, 0.2678, 0.6735], ["P", 0.6802, 0.2037, 0.6378], ["O", 0.2972, 0.4151, 0.1863], ["O", 0.5439, 0.9297, 0.4839], ["O", 0.8465, 0.3035, 0.3654], ["P", 0.1047, 0.8408, 0.9112], ["O", 0.3415, 0.193, 0.2693], ["O", 0.2109, 0.842, 0.2314], ["Al", 0.1187, 0.6657, 0.5172], ["Al", 0.4231, 0.7544, 0.9428], ["Al", 0.0109, 0.1555, 0.1449], ["O", 0.0383, 0.511, 0.5842], ["O", 0.4196, 0.747, 0.3386], ["O", 0.3502, 0.3058, 0.7647], ["O", 0.0469, 0.1816, 0.9999], ["O", 0.6182, 0.1199, 0.5503], ["O", 0.204, 0.5516, 0.467], ["Al", 0.3526, 0.0759, 0.3618], ["Al", 0.8876, 0.7433, 0.4738], ["O", 0.6879, 0.1604, 0.7572], ["Al", 0.3171, 0.8694, 0.7355], ["P", 0.8018, 0.2218, 0.2745], ["O", 0.6379, 0.8366, 0.2859], ["O", 0.2092, 0.4025, 0.9237], ["O", 0.6483, 0.9156, 0.0907], ["P", 0.9414, 0.4777, 0.6703], ["O", 0.4259, 0.9651, 0.2822], ["O", 0.7004, 0.7097, 0.1234], ["O", 0.9152, 0.7853, 0.6177], ["O", 0.4203, 0.1005, 0.4915], ["O", 0.3599, 0.7981, 0.0741], ["O", 0.2408, 0.6376, 0.256], ["O", 0.2104, 0.8062, 0.834], ["O", 0.4212, 0.8789, 0.8513], ["Al", 0.0201, 0.0929, 0.8794], ["Al", 0.1747, 0.9416, 0.5253], ["Al", 0.1381, 0.2989, 0.0296], ["Al", 0.5435, 0.4375, 0.611], ["O", 0.1029, 0.9703, 0.9169], ["O", 0.2904, 0.234, 0.0127], ["O", 0.2, 0.7957, 0.4694], ["O", 0.8249, 0.8727, 0.1963], ["O", 0.5521, 0.6817, 0.5173], ["O", 0.0824, 0.1592, 0.7632], ["O", 0.2802, 0.5051, 0.7163], ["Al", 0.8766, 0.3168, 0.5077], ["Al", 0.4733, 0.5532, 0.8672], ["O", 0.7627, 0.6641, 0.4735], ["O", 0.485, 0.5706, 0.1552], ["Al", 0.7712, 0.0394, 0.8016], ["P", 0.3115, 0.389, 0.6707], ["Al", 0.3391, 0.3317, 0.9095], ["Al", 0.9855, 0.7148, 0.7276], ["O", 0.1236, 0.6921, 0.6681], ["P", 0.6479, 0.6115, 0.4587], ["O", 0.5881, 0.7819, 0.7261], ["O", 0.1199, 0.585, 0.864]]}, "run_times": ["r²SCAN and HSE06 on the channel's crystal in our DFT code (4 atoms): 11 s on 16 vCPUs (Intel Xeon).", "melt and quench of the insulator on the channel with PET-MAD, 10 runs (301 atoms): 725 to 1,901 s each on 16 vCPUs (AMD EPYC, Intel Xeon).", "r²SCAN relaxation of the stack in our DFT code, 10 runs (391 atoms): 341 to 1,658 s each on 16 vCPUs (AMD EPYC, Intel Xeon).", "melt, quench and vibrations of the glass with PET-MAD, on its energy's gradient, 6 runs (119 atoms): 1,978 to 2,913 s each on 4 vCPUs (Intel Xeon).", "r²SCAN relaxation of the glass in our DFT code, 6 runs (119 atoms): 115 to 256 s each on 16 vCPUs (AMD EPYC).", "levels of the glass in our DFT code, once with HSE06 and twice with dielectric-dependent PBE0, 6 runs (119 atoms): 164 to 231 s each on 16 vCPUs (AMD EPYC)."]}